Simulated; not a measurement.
{"formula": "Sn5Ge3Br16", "space_group": "Cm", "property": "orbital make-up of the electronic states", "method": {"name": "r²SCAN+rVV10, with Löwdin's projections of the states", "program": "our DFT code", "known_error": "In our tests on 61 crystals, our DFT code and VASP agreed within 0.05 eV on a centre and 1 point on a share nine times in ten, but another choice of orbitals often changes a share by 10 to 60% of itself, and typically moves a centre by 0.1 eV, or by 0.3 for an early metal's d and 0.7 for a metal's p."}, "notes": ["Our DFT code projects the states on free atoms' orbitals, made orthogonal by Löwdin's method, and our own script averages over energy, so counts and shares are approximate.", "A shell's centre is the mean energy of the middle 80% of its filled states, over all its element's atoms, and its marks are the means around their 10% and 90% points. Its count includes its share of the bonds, so a formally empty shell has one too.", "Energies are from the valence-band top, and states are counted down to −17 eV. A shell may have gaps between its marks, so its centre is a mean and needn't be a level. Weight in a distant band can pull a mark far out, and the centre too.", "The shares of the highest filled and the lowest empty state are means over any states that are degenerate with them. Those within 0.3 eV can differ, since a flatter band nearby can outweigh that state.", "The rest of the states lies in shells that aren't named, such as most elements' outer s, or in no orbital, as between the atoms.", "These states are calculated without spin–orbit coupling, which would split Br 4p and Sn 5p.", "The remaining notes are on the crystal's structure and ground state.", "The gap of a halide in r²SCAN+rVV10 is typically 25 to 35% too narrow, by our tests."], "structure": {"cell": {"a": 14.457, "b": 8.259, "c": 13.524, "beta": 90.49}, "sites": [["Sn", "2a", 0, 0, 0], ["Sn", "2a", 0.1693, 0, 0.2471], ["Sn", "2a", 0.5104, 0, 0.7548], ["Sn", "4b", 0.4168, 0.2506, 0.4905], ["Ge", "2a", 0.6712, 0, 0.5097], ["Ge", "4b", 0.2598, 0.2369, 0.9847], ["Br", "2a", 0.003, 0, 0.348], ["Br", "2a", 0.1874, 0, 0.867], ["Br", "2a", 0.3435, 0, 0.094], ["Br", "2a", 0.3362, 0, 0.6098], ["Br", "2a", 0.4815, 0, 0.3651], ["Br", "2a", 0.667, 0, 0.8791], ["Br", "2a", 0.8093, 0, 0.6271], ["Br", "2a", 0.8392, 0, 0.1119], ["Br", "4b", 0.088, 0.2542, 0.6327], ["Br", "4b", 0.0906, 0.2448, 0.1254], ["Br", "4b", 0.2449, 0.2708, 0.3854], ["Br", "4b", 0.4001, 0.2643, 0.8661]], "relaxed_in": "r²SCAN+rVV10", "starting_structure": "a calculated one from the Alexandria database"}, "values": {"filled_shells": {"Sn 5s": {"electrons_per_atom": 2.0, "centre_eV": -4.96, "lower_mark_eV": -7.5, "upper_mark_eV": -0.3}, "Sn 5p": {"electrons_per_atom": 1.5, "centre_eV": null, "lower_mark_eV": null, "upper_mark_eV": -1.9}, "Ge 4s": {"electrons_per_atom": 2.0, "centre_eV": -6.28, "lower_mark_eV": -9.0, "upper_mark_eV": -0.6}, "Ge 4p": {"electrons_per_atom": 1.6, "centre_eV": null, "lower_mark_eV": null, "upper_mark_eV": -2.1}, "Br 4p": {"electrons_per_atom": 5.3, "centre_eV": -2.38, "lower_mark_eV": -4.4, "upper_mark_eV": -0.8}}, "shares_within_0.3_eV_of_the_valence_band_top_percent": {"Br 4p": 67, "Sn 5s": 24, "Ge 4s": 5, "Sn 5p": 2, "Ge 4p": 1, "the rest": 1}, "shares_within_0.3_eV_of_the_conduction_band_bottom_percent": {"Ge 4p": 40, "Sn 5p": 37, "Br 4p": 12, "the rest": 11}, "shares_of_the_highest_filled_state_percent": {"Br 4p": 67, "Sn 5s": 27, "Ge 4p": 1, "Sn 5p": 1, "Ge 4s": 1, "the rest": 1}, "shares_of_the_lowest_empty_state_percent": {"Ge 4p": 56, "Sn 5p": 22, "Br 4p": 9, "Sn 5s": 1, "the rest": 12}}, "ground_state": {"method": "r²SCAN+rVV10", "program": "our DFT code", "energy_above_hull_meV_per_atom": 46, "magnetic_order": "none"}, "notes_on_the_results": {"notes": ["Part of Sn 5p lies far down, among the s bands, which pull its lower mark down to −14.4 eV, and can pull its centre too, which comes out at −4.29 eV, so neither is given as a value.", "Part of Ge 4p lies far down, among the s bands, which pull its lower mark down to −13.9 eV, and can pull its centre too, which comes out at −4.35 eV, so neither is given as a value."]}, "run_times": {"this_property": ["Our DFT code, r²SCAN+rVV10 single point with density of states (24 atoms, 48 k-points, 256-point k-mesh for the density of states): 6.8 min on 16 vCPUs (Intel Xeon)."]}}